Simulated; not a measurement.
{"formula": "CaMn2(P2O7)2", "space_group": "P1", "property": "refractive index and optical absorption", "method": {"name": "r²SCAN+U by independent particles, moved to HSE06's gap, without excitons, local fields, phonons or spin–orbit coupling", "program": "dft", "known_error": "We have no test on magnets, and in our tests on 54 other crystals with direct gaps over 1.2 eV, it missed the refractive index measured below the gap by 3% on average."}, "notes": ["In a magnet one shift for all transitions is crude, and those within an ion's own shell, which colour many such crystals, are missing.", "The onsets share the error of HSE06's gap. In our tests on 44 magnetic insulators of 3d metals, HSE06 missed the measured gap, mostly an edge of absorption, by 0.7 eV on average, and was usually too wide.", "The remaining notes are on the crystal's structure and ground state.", "In our tests on oxides, the gap in r²SCAN with a U missed measured ones by 0.5 eV on average, and was about as often too wide as too narrow.", "r²SCAN+U can choose the wrong magnetic order, or give one to a crystal that really has none."], "values": {"refractive_index_at_long_wavelengths": 1.75, "electronic_permittivity": 3.05, "refractive_index_at_589_nm": 1.79, "refractive_index_at_589_nm_by_polarisation": {"perpendicular to the ab plane": 1.65, "at 25° from b": 1.84, "at 18° from a": 1.88}, "birefringence_at_long_wavelengths": 0.18, "birefringence_at_589_nm": 0.229, "abbe_number": 18, "onset_of_direct_absorption_at_1_per_μm_eV": 3.11, "onset_above_band_gap_eV": 0.21, "onset_of_direct_absorption_at_10_per_μm_eV": 3.69, "direct_absorption_at_589_nm_per_μm": 0, "efficiency_of_an_ideal_solar_cell_0.5_μm_thick_by_direct_absorption_percent": 3.1}, "structure": {"cell": {"a": 6.196, "b": 6.195, "c": 7.379, "alpha": 88.66, "beta": 65.09, "gamma": 82.62}, "sites": [["Ca", "1a", -0.0045, 0.0103, 0.0058], ["Mn", "1a", 0.2689, 0.4825, 0.1662], ["Mn", "1a", 0.591, 0.1831, 0.6934], ["P", "1a", 0.1314, 0.2227, 0.5827], ["P", "1a", 0.3763, 0.9732, 0.1918], ["P", "1a", 0.4753, 0.6935, 0.6807], ["P", "1a", 0.719, 0.4515, 0.2829], ["O", "1a", 0.1263, 0.4253, 0.4704], ["O", "1a", 0.2119, 0.7594, 0.7669], ["O", "1a", 0.2372, 0.7971, 0.1652], ["O", "1a", 0.265, 0.0243, 0.425], ["O", "1a", 0.2658, 0.2171, 0.717], ["O", "1a", 0.2989, 0.1729, 0.0912], ["O", "1a", 0.5457, 0.4856, 0.773], ["O", "1a", 0.568, 0.6361, 0.4466], ["O", "1a", 0.5873, 0.4378, 0.1497], ["O", "1a", 0.6197, 0.8733, 0.6885], ["O", "1a", 0.6377, 0.9122, 0.116], ["O", "1a", 0.7423, 0.2365, 0.3805], ["O", "1a", 0.8871, 0.1578, 0.7249], ["O", "1a", 0.9655, 0.5189, 0.1511]], "relaxed_in": "r²SCAN+U (U = 1.7 eV on Mn)", "starting_structure": "a calculated one from the Materials Project"}, "ground_state": {"method": "r²SCAN+U", "program": "dft", "energy_above_hull_meV_per_atom": 27, "magnetic_order": "ferrimagnetic"}, "notes_on_the_results": {"notes": ["Every transition is moved up by 1.49 eV, which makes the least direct gap 3.07 eV, as in HSE06. The band gap in HSE06 is 2.90 eV, and without phonons nothing is absorbed between the two.", "The transition across r²SCAN+U's least direct gap, at Γ, is weak: its Kane energy 2|p|²/m is 0.01 eV, as a mean over polarisations. No transition at that point up to 3.0 eV higher has a mean Kane energy of 1 eV.", "Some polarisation reaches 1 per μm at 3.09 eV, and at 3.65 eV all of them do, a spread of 0.57 eV. The first polarisation lies at 8° from b and the last nearly perpendicular to the ab plane, 88° apart.", "Up to 10 eV, the mean ε₂, smoothed, has peaks of 1.1 at 3.8 eV, 0.85 at 5.1 eV, 1.2 at 6.4 eV and 1.4 at 7.6 eV.", "Sunlight (AM1.5G) offers 2.4 mA/cm² above the band gap of 2.90 eV, of which a film 500 nm thick on a mirror, with no reflection at its front, absorbs 1.3 by direct transitions. With only the radiative loss of a perfect absorber with that gap, a film's efficiency would be 3.1%.", "The remaining notes are on the crystal's structure and ground state.", "Its opposed Mn moments are equal, as in an antiferromagnet, and it counts as ferrimagnetic only because no symmetry relates their sites."]}, "run_times": {"this_property": ["HSE06 single point with band energies (21 atoms, 36 k-points, bands at 7 k-points, spin-polarised): 1.8 min on 16 vCPUs (AMD EPYC).", "r²SCAN+U single point with independent-particle optics, 2 runs (21 atoms, 168 k-points, spin-polarised): 2.0 min (1 k-point for the optics, 45 empty bands) and 17 min (73 empty bands) on 16 vCPUs (AMD EPYC).", "Together these used 5.5 vCPU-hours."]}}